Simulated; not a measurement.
{"formula": "C12H16FeN6O2S2", "space_group": "P-1", "property": "electric field gradients and quadrupole couplings", "method": {"name": "r²SCAN+rVV10", "program": "dft", "known_error": "In our tests on 74 crystals, 83 quadrupole couplings of various elements lay typically 10% from the measured ones, and within 25% four times in five, though small ones can be far off."}, "notes": ["The gradients are for atoms at rest. Vzz is the tensor's principal value of largest size. A coupling is the size of eQVzz/h, for the isotope's tabulated quadrupole moment Q (Stone, IAEA, INDC(NDS)-0833, 2021). A site's number counts its element's sites in the structure's order.", "Our tests had no ²H, and no ¹⁴N in a molecule. Where water or a CH₃, NH₃ or NH₄ group turns, a measured coupling is an average, and can be far smaller."], "caution": "Some of these results are doubtful; see the notes after them.", "values": {"sites": {"Fe": {"Vzz_1e21_V_per_m2": 5.79, "asymmetry": 0.41}, "C1": {"Vzz_1e21_V_per_m2": -2.8, "asymmetry": 0.89}, "C2": {"Vzz_1e21_V_per_m2": -2.8, "asymmetry": 0.03}, "C3": {"Vzz_1e21_V_per_m2": 3.19, "asymmetry": 0.69}, "C4": {"Vzz_1e21_V_per_m2": -2.37, "asymmetry": 0.98}, "C5": {"Vzz_1e21_V_per_m2": 3.11, "asymmetry": 0.55}, "C6": {"Vzz_1e21_V_per_m2": 0.98, "asymmetry": 0.26}, "O": {"Vzz_1e21_V_per_m2": -14.0, "asymmetry": 0.53, "isotope": "17O", "quadrupole_coupling_size_MHz": 8.64, "highest_NQR_line_MHz": 2.47}, "N1": {"Vzz_1e21_V_per_m2": -2.33, "asymmetry": 0.17, "Vzz_axis": "towards a neighbouring C", "isotope": "14N", "quadrupole_coupling_size_MHz": 1.15, "highest_NQR_line_MHz": 0.913}, "N2": {"Vzz_1e21_V_per_m2": -6.43, "asymmetry": 0.42, "Vzz_axis": "at 58° to its shortest bond (to C)", "isotope": "14N", "quadrupole_coupling_size_MHz": 3.18, "highest_NQR_line_MHz": 2.72}, "N3": {"Vzz_1e21_V_per_m2": -8.72, "asymmetry": 0.3, "Vzz_axis": "at 58° to its shortest bond (to C)", "isotope": "14N", "quadrupole_coupling_size_MHz": 4.31, "highest_NQR_line_MHz": 3.56}, "H1": {"Vzz_1e21_V_per_m2": 2.81, "asymmetry": 0.07, "isotope": "2H", "quadrupole_coupling_size_MHz": 0.194, "highest_NQR_line_MHz": 0.149}, "H2": {"Vzz_1e21_V_per_m2": 2.73, "asymmetry": 0.06, "isotope": "2H", "quadrupole_coupling_size_MHz": 0.189, "highest_NQR_line_MHz": 0.144}, "H3": {"Vzz_1e21_V_per_m2": 2.79, "asymmetry": 0.04, "isotope": "2H", "quadrupole_coupling_size_MHz": 0.193, "highest_NQR_line_MHz": 0.146}, "H4": {"Vzz_1e21_V_per_m2": 2.87, "asymmetry": 0.16, "isotope": "2H", "quadrupole_coupling_size_MHz": 0.198, "highest_NQR_line_MHz": 0.156}, "H5": {"Vzz_1e21_V_per_m2": 2.86, "asymmetry": 0.1, "isotope": "2H", "quadrupole_coupling_size_MHz": 0.198, "highest_NQR_line_MHz": 0.153}, "H6": {"Vzz_1e21_V_per_m2": 2.81, "asymmetry": 0.04, "isotope": "2H", "quadrupole_coupling_size_MHz": 0.194, "highest_NQR_line_MHz": 0.147}, "H7": {"Vzz_1e21_V_per_m2": 3.46, "asymmetry": 0.14, "isotope": "2H", "quadrupole_coupling_size_MHz": 0.239, "highest_NQR_line_MHz": 0.187}, "H8": {"Vzz_1e21_V_per_m2": 2.75, "asymmetry": 0.03, "isotope": "2H", "quadrupole_coupling_size_MHz": 0.19, "highest_NQR_line_MHz": 0.144}, "S": {"Vzz_1e21_V_per_m2": 21.8, "asymmetry": 0.08, "isotope": "33S", "quadrupole_coupling_size_MHz": 36.6, "highest_NQR_line_MHz": 18.3}}}, "structure": {"cell": {"a": 6.74, "b": 7.611, "c": 9.047, "alpha": 108.07, "beta": 113.39, "gamma": 98.07}, "sites": [["Fe", "1a", 0, 0, 0], ["C", "2i", 0.0987, 0.294, 0.8804], ["C", "2i", 0.1258, 0.8177, 0.7097], ["C", "2i", 0.1893, 0.4789, 0.8988], ["C", "2i", 0.303, 0.3918, 0.1784], ["C", "2i", 0.4007, 0.5755, 0.1957], ["C", "2i", 0.4272, 0.2712, 0.6299], ["O", "2i", 0.2873, 0.9782, 0.1655], ["N", "2i", 0.0584, 0.8771, 0.8107], ["N", "2i", 0.1504, 0.2512, 0.0222], ["N", "2i", 0.3374, 0.6201, 0.0548], ["H", "2i", -0.0206, 0.1804, 0.7535], ["H", "2i", 0.1396, 0.5134, 0.7841], ["H", "2i", 0.2977, 0.1843, 0.6436], ["H", "2i", 0.3247, 0.8611, 0.1113], ["H", "2i", 0.3442, 0.358, 0.2927], ["H", "2i", 0.3452, 0.3348, 0.5382], ["H", "2i", 0.4307, 0.0844, 0.2343], ["H", "2i", 0.5059, 0.1722, 0.5736], ["S", "2i", 0.218, 0.7336, 0.5691]], "relaxed_in": "r²SCAN+rVV10", "starting_structure": "a measured one from the Crystallography Open Database"}, "ground_state": {"method": "r²SCAN+rVV10", "program": "dft", "energy_above_hull_meV_per_atom": 209, "magnetic_order": "none", "kind_of_order_is_decided_in_this_method": false}, "notes_on_the_results": {"notes": ["By Löwdin's projections, N1's p orbital along the axis of Vzz holds 1.41 electrons, and the two across it 1.28 each on average; N2's p orbital along the axis of Vzz holds 1.49 electrons, and the two across it 1.18 each on average; N3's p orbital along the axis of Vzz holds 1.57 electrons, and the two across it 1.16 each on average. These counts move charge from anions to cations, so they compare only between sites with like neighbours, and to about 0.03 electron. In our tests such counts followed large changes of a gradient, but not always those of about 10%.", "Where the asymmetry is near 1, Vzz's sign and axis say little.", "The remaining notes are on the crystal's structure and ground state.", "Its volume ends 12% smaller and its cell's b ends 6% shorter than in the measured structure from which it began. The calculation leaves out thermal and zero-point expansion.", "An atom of Fe has a shortest bond of 1.90 Å, against 2.11 in the starting structure. So it may have ended in a lower spin state than the real crystal's, and then the structure, moments and gap aren't the real one's.", "With one of its ions in another spin state, the crystal lies about as low, and the real one may be in that state.", "In our tests on crystals of molecules, so narrow a gap in r²SCAN+rVV10 was typically 40 to 50% narrower than HSE06's."]}, "run_times": {"this_property": ["r²SCAN+rVV10 single point with electric field gradients (39 atoms, 112 k-points): 18 s on 16 vCPUs (AMD EPYC).", "r²SCAN+rVV10 single point (39 atoms, 112 k-points): 25 s on 16 vCPUs (AMD EPYC).", "Together these used 11 vCPU-minutes."]}}